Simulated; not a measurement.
{"series": "Selective deposition: HCOOH [formic acid] on each surface", "what_changes": "the surface", "about": "These values are gathered from the members' own records, and the series may have further members that aren't given here. A pair of members is compared in the methods that have both. The methods disagree on it if two put it in opposite orders, each by more than any stated margin, and it's otherwise too close to tell if one is within that margin. Signs are counted likewise. A percentage is null where the mean size is within the margin. Agreement between methods doesn't show that they're right.", "quantities": [{"quantity": "the whole molecule's adsorption energy, in eV", "methods_and_checks": ["Plane-wave PAW DFT on slabs in the DFT code. Learned potentials proposed the structures, r²SCAN+rVV10 converged them, and any other method is a single point on those. Energies have no zero-point terms. The fastest of the searched reactions is taken for each member, by transition-state theory at 250 °C and 10 Pa, so its sort can change along the series. No rate can exceed the gas's collisions with a site. A star marks what is bound to the surface, and an amorphous face is one small patch, whose sites may not be typical. A product can fall back until its by-product leaves, or until a further step uses it up, which is assumed to take a second. An H atom that splits off an arriving molecule on a metal is assumed not to return. This method's transition states missed our check against measurements: r²SCAN+rVV10 put 18 of 19, mostly of small molecules on silicon and metals, lower against the gas than experiments do, and was off by 0.38 eV on average (76% of their mean size, or 3.7 decades in a rate at 250 °C), and rev-vdW-DF2 by 0.30 eV (59%). A second check judged r²SCAN+rVV10's mean errors by pass marks that we fixed beforehand. Its measurements are mostly of small molecules, and its desorptions mostly of weakly bound ones, near 200 K. The 55 free-energy barriers to desorption from metals were 22% off, mostly too high, which passes, but is no better than guessing one value for all (rev-vdW-DF2 was 30% off, mostly too low, and misses). Without Au and Ag r²SCAN+rVV10's error is 32%, which would miss. The 31 on bare oxides and graphite were 18% off, which passes (rev-vdW-DF2 was 29% off, and misses). The 20 prefactors of desorption were 1.5 decades off, mostly too high, which only just passes, but is no better than guessing one value for all. The 16 free-energy barriers to a first reaction on metals were 26% off, mostly too low, which misses (rev-vdW-DF2 was 26% off, mostly too low, and misses). The 14 free-energy barriers to a layer's decomposition on metals were 51% off, mostly too high, which misses, and is no better than guessing one value for all (rev-vdW-DF2 was 50% off, and misses). The worst was four times too high, in a perfect layer that left its fragments no free site, and 3 more layers gave no value. The 10 chances that a precursor reacts at a collision were 4.2 decades off, too high in 8, which misses, and is no better than guessing one value for all (rev-vdW-DF2 was 4.0 decades off, too high in 8, and misses). About half of those references are our estimates from the dose that saturates a face, whereas the calculation is for its best site. The 12 chances that H₂ or CH₄ reacts at a collision with a metal were 1.6 decades off, too high in 12, which passes (rev-vdW-DF2 was 1.0 decades off, too high in 10, and passes). The 43 full layers' densities were 27% off, which misses. On metals the outcome was right for 42 of 43 molecules that react on heating, and 18 of 27 that leave whole, which misses. Another 5 of its slowest cases hadn't ended. No rate was checked for a precursor of Mo, Ru or Hf, on a native oxide, or for any precursor on a layer. These are calculated steps on ideal slabs, and no forecast of whether or where a film grows, even where the methods agree. A rule that we built on such steps called 22 of 50 published cases of selective deposition rightly (44%), where always saying “no selectivity” gets 25."], "members": [{"member": "amorphous Al₂O₃ with 7.2 OH per nm²", "note": "One of the face's protons moved to, or well towards, another atom under the bound molecule. The binding includes that, and no barrier to it was searched for.", "r²SCAN+rVV10": -1.32, "rev-vdW-DF2": -1.15, "optB88-vdW": -1.24, "HSE06-D3(BJ)": -1.27, "ωB97M-V": -1.23}, {"member": "amorphous HfO₂ with 6.7 OH per nm²", "r²SCAN+rVV10": -1.24, "rev-vdW-DF2": -1.07, "optB88-vdW": -1.17, "HSE06-D3(BJ)": -1.19, "ωB97M-V": -1.19}, {"member": "amorphous SiO₂ with 4.1 OH per nm²", "r²SCAN+rVV10": -0.91, "rev-vdW-DF2": -0.85, "HSE06-D3(BJ)": -0.9, "ωB97M-V": -0.86}, {"member": "amorphous Si₃N₄ with 4.3 NH₂ and 4.3 NH per nm²", "r²SCAN+rVV10": -1.02, "rev-vdW-DF2": -0.95, "optB88-vdW": -1.01, "HSE06-D3(BJ)": -1.04, "ωB97M-V": -0.91}, {"member": "bare Cu(111)", "r²SCAN+rVV10": -0.6, "rev-vdW-DF2": -0.4, "optB88-vdW": -0.45}, {"member": "bare Mo(110)", "r²SCAN+rVV10": -1.94, "rev-vdW-DF2": -1.69, "optB88-vdW": -1.71}, {"member": "bare Ru(0001)", "r²SCAN+rVV10": -1.01, "rev-vdW-DF2": -0.82, "optB88-vdW": -0.84}, {"member": "bare TiN(100)", "r²SCAN+rVV10": -1.17, "rev-vdW-DF2": -1.0, "optB88-vdW": -1.07}, {"member": "bare W(110)", "r²SCAN+rVV10": -2.1, "rev-vdW-DF2": -1.79, "optB88-vdW": -1.78}, {"member": "methylated amorphous SiO₂ (a model of SiOCH), with 2.8 Si–CH₃ and 1.4 OH per nm²", "r²SCAN+rVV10": -0.79, "rev-vdW-DF2": -0.73, "optB88-vdW": -0.85, "HSE06-D3(BJ)": -0.77, "ωB97M-V": -0.77}]}, {"quantity": "the energy of the fastest reaction's top, from the reactants, in eV", "methods_and_checks": ["Plane-wave PAW DFT on slabs in the DFT code. Learned potentials proposed the structures, r²SCAN+rVV10 converged them, and any other method is a single point on those. Energies have no zero-point terms. The fastest of the searched reactions is taken for each member, by transition-state theory at 250 °C and 10 Pa, so its sort can change along the series. No rate can exceed the gas's collisions with a site. A star marks what is bound to the surface, and an amorphous face is one small patch, whose sites may not be typical. A product can fall back until its by-product leaves, or until a further step uses it up, which is assumed to take a second. An H atom that splits off an arriving molecule on a metal is assumed not to return. This method's transition states missed our check against measurements: r²SCAN+rVV10 put 18 of 19, mostly of small molecules on silicon and metals, lower against the gas than experiments do, and was off by 0.38 eV on average (76% of their mean size, or 3.7 decades in a rate at 250 °C), and rev-vdW-DF2 by 0.30 eV (59%). A second check judged r²SCAN+rVV10's mean errors by pass marks that we fixed beforehand. Its measurements are mostly of small molecules, and its desorptions mostly of weakly bound ones, near 200 K. The 55 free-energy barriers to desorption from metals were 22% off, mostly too high, which passes, but is no better than guessing one value for all (rev-vdW-DF2 was 30% off, mostly too low, and misses). Without Au and Ag r²SCAN+rVV10's error is 32%, which would miss. The 31 on bare oxides and graphite were 18% off, which passes (rev-vdW-DF2 was 29% off, and misses). The 20 prefactors of desorption were 1.5 decades off, mostly too high, which only just passes, but is no better than guessing one value for all. The 16 free-energy barriers to a first reaction on metals were 26% off, mostly too low, which misses (rev-vdW-DF2 was 26% off, mostly too low, and misses). The 14 free-energy barriers to a layer's decomposition on metals were 51% off, mostly too high, which misses, and is no better than guessing one value for all (rev-vdW-DF2 was 50% off, and misses). The worst was four times too high, in a perfect layer that left its fragments no free site, and 3 more layers gave no value. The 10 chances that a precursor reacts at a collision were 4.2 decades off, too high in 8, which misses, and is no better than guessing one value for all (rev-vdW-DF2 was 4.0 decades off, too high in 8, and misses). About half of those references are our estimates from the dose that saturates a face, whereas the calculation is for its best site. The 12 chances that H₂ or CH₄ reacts at a collision with a metal were 1.6 decades off, too high in 12, which passes (rev-vdW-DF2 was 1.0 decades off, too high in 10, and passes). The 43 full layers' densities were 27% off, which misses. On metals the outcome was right for 42 of 43 molecules that react on heating, and 18 of 27 that leave whole, which misses. Another 5 of its slowest cases hadn't ended. No rate was checked for a precursor of Mo, Ru or Hf, on a native oxide, or for any precursor on a layer. These are calculated steps on ideal slabs, and no forecast of whether or where a film grows, even where the methods agree. A rule that we built on such steps called 22 of 50 published cases of selective deposition rightly (44%), where always saying “no selectivity” gets 25."], "members": [{"member": "amorphous Al₂O₃ with 7.2 OH per nm²", "note": "OH* + HCOOH → O₂CH* + H₂O. In r²SCAN+rVV10 its products lie 1.02 eV above that top, which can matter more to its rate. One of the face's protons moved to, or well towards, another atom under the bound molecule. The binding includes that, and no barrier to it was searched for.", "r²SCAN+rVV10": -1.19, "rev-vdW-DF2": -1.0, "optB88-vdW": -1.09, "HSE06-D3(BJ)": -1.07, "ωB97M-V": -1.16}, {"member": "amorphous HfO₂ with 6.7 OH per nm²", "note": "OH* + HCOOH → O₂CH* + H₂O. A path with no barrier was found."}, {"member": "amorphous SiO₂ with 4.1 OH per nm²", "note": "OH* + HCOOH → O₂CH* + H₂O. A stretch of its way has no located saddle, and a higher one may lie there. Its top has no imaginary vibration among the atoms that were moved, so it's very flat, or needs more of the face to move.", "r²SCAN+rVV10": 0.02, "rev-vdW-DF2": 0.1, "optB88-vdW": 0.04, "HSE06-D3(BJ)": 0.09, "ωB97M-V": 0.06}, {"member": "amorphous Si₃N₄ with 4.3 NH₂ and 4.3 NH per nm²", "note": "NH₂* + HCOOH → O₂CH* + NH₃. Another reaction is quicker, but mostly turns back (HCOOH → O₂CH* + H*, by O–H scission, opening one of the face's Si–N bonds).", "r²SCAN+rVV10": -0.11, "rev-vdW-DF2": -0.06, "optB88-vdW": -0.16, "HSE06-D3(BJ)": -0.04, "ωB97M-V": -0.05}, {"member": "bare Cu(111)", "note": "HCOOH → O₂CH* + H*, by O–H scission.", "r²SCAN+rVV10": 0.0, "rev-vdW-DF2": 0.23, "optB88-vdW": 0.2}, {"member": "bare Mo(110)", "note": "HCOOH → CHO₂* + H*, by C–H scission.", "r²SCAN+rVV10": -1.53, "rev-vdW-DF2": -1.28, "optB88-vdW": -1.22}, {"member": "bare Ru(0001)", "note": "HCOOH → O₂CH* + H*, by O–H scission.", "r²SCAN+rVV10": -0.67, "rev-vdW-DF2": -0.5, "optB88-vdW": -0.5}, {"member": "bare TiN(100)", "note": "HCOOH → O₂CH* + H*, by O–H scission, with the H going to the face's N.", "r²SCAN+rVV10": -1.17, "rev-vdW-DF2": -1.0, "optB88-vdW": -1.06}, {"member": "bare W(110)", "note": "HCOOH → CHO₂* + H*, by C–H scission.", "r²SCAN+rVV10": -1.64, "rev-vdW-DF2": -1.28, "optB88-vdW": -1.19}, {"member": "methylated amorphous SiO₂ (a model of SiOCH), with 2.8 Si–CH₃ and 1.4 OH per nm²", "note": "OH* + HCOOH → O₂CH* + H₂O. One of its bonds parts where no saddle was located, so its saddle is that of another stage.", "r²SCAN+rVV10": 0.15, "rev-vdW-DF2": 0.24, "optB88-vdW": 0.18, "HSE06-D3(BJ)": 0.26, "ωB97M-V": 0.28}], "agreement": {"margin": 0.03, "all methods": {"on_each_member's_sign": {"agree": 7, "disagree": 0, "too_close_to_tell": 2}, "on_each_pair's_order": {"agree": 32, "disagree": 0, "too_close_to_tell": 4}}, "rev-vdW-DF2 against r²SCAN+rVV10": {"on_each_member's_sign": {"agree": 7, "disagree": 0, "too_close_to_tell": 2}, "on_each_pair's_order": {"agree": 32, "disagree": 0, "too_close_to_tell": 4}, "mean_difference": 0.177, "mean_absolute_difference_as_percent_of_the_mean_size": 24.5, "mean_absolute_difference_in_changes_between_members_as_percent_of_their_mean_size": 13.4}, "optB88-vdW against r²SCAN+rVV10": {"on_each_member's_sign": {"agree": 7, "disagree": 0, "too_close_to_tell": 2}, "on_each_pair's_order": {"agree": 32, "disagree": 0, "too_close_to_tell": 4}, "mean_difference": 0.149, "mean_absolute_difference_as_percent_of_the_mean_size": 22.2, "mean_absolute_difference_in_changes_between_members_as_percent_of_their_mean_size": 21.5}, "HSE06-D3(BJ) against r²SCAN+rVV10": {"on_each_member's_sign": {"agree": 3, "disagree": 0, "too_close_to_tell": 1}, "on_each_pair's_order": {"agree": 6, "disagree": 0}, "mean_difference": 0.0925, "mean_absolute_difference_as_percent_of_the_mean_size": 25.2, "mean_absolute_difference_in_changes_between_members_as_percent_of_their_mean_size": 4.6}, "ωB97M-V against r²SCAN+rVV10": {"on_each_member's_sign": {"agree": 3, "disagree": 0, "too_close_to_tell": 1}, "on_each_pair's_order": {"agree": 6, "disagree": 0}, "mean_difference": 0.065, "mean_absolute_difference_as_percent_of_the_mean_size": 17.7, "mean_absolute_difference_in_changes_between_members_as_percent_of_their_mean_size": 7.7}}}, {"quantity": "the fastest reaction's barrier from the bound molecule, in eV", "methods_and_checks": ["Plane-wave PAW DFT on slabs in the DFT code. Learned potentials proposed the structures, r²SCAN+rVV10 converged them, and any other method is a single point on those. Energies have no zero-point terms. The fastest of the searched reactions is taken for each member, by transition-state theory at 250 °C and 10 Pa, so its sort can change along the series. No rate can exceed the gas's collisions with a site. A star marks what is bound to the surface, and an amorphous face is one small patch, whose sites may not be typical. A product can fall back until its by-product leaves, or until a further step uses it up, which is assumed to take a second. An H atom that splits off an arriving molecule on a metal is assumed not to return. This method's transition states missed our check against measurements: r²SCAN+rVV10 put 18 of 19, mostly of small molecules on silicon and metals, lower against the gas than experiments do, and was off by 0.38 eV on average (76% of their mean size, or 3.7 decades in a rate at 250 °C), and rev-vdW-DF2 by 0.30 eV (59%). A second check judged r²SCAN+rVV10's mean errors by pass marks that we fixed beforehand. Its measurements are mostly of small molecules, and its desorptions mostly of weakly bound ones, near 200 K. The 55 free-energy barriers to desorption from metals were 22% off, mostly too high, which passes, but is no better than guessing one value for all (rev-vdW-DF2 was 30% off, mostly too low, and misses). Without Au and Ag r²SCAN+rVV10's error is 32%, which would miss. The 31 on bare oxides and graphite were 18% off, which passes (rev-vdW-DF2 was 29% off, and misses). The 20 prefactors of desorption were 1.5 decades off, mostly too high, which only just passes, but is no better than guessing one value for all. The 16 free-energy barriers to a first reaction on metals were 26% off, mostly too low, which misses (rev-vdW-DF2 was 26% off, mostly too low, and misses). The 14 free-energy barriers to a layer's decomposition on metals were 51% off, mostly too high, which misses, and is no better than guessing one value for all (rev-vdW-DF2 was 50% off, and misses). The worst was four times too high, in a perfect layer that left its fragments no free site, and 3 more layers gave no value. The 10 chances that a precursor reacts at a collision were 4.2 decades off, too high in 8, which misses, and is no better than guessing one value for all (rev-vdW-DF2 was 4.0 decades off, too high in 8, and misses). About half of those references are our estimates from the dose that saturates a face, whereas the calculation is for its best site. The 12 chances that H₂ or CH₄ reacts at a collision with a metal were 1.6 decades off, too high in 12, which passes (rev-vdW-DF2 was 1.0 decades off, too high in 10, and passes). The 43 full layers' densities were 27% off, which misses. On metals the outcome was right for 42 of 43 molecules that react on heating, and 18 of 27 that leave whole, which misses. Another 5 of its slowest cases hadn't ended. No rate was checked for a precursor of Mo, Ru or Hf, on a native oxide, or for any precursor on a layer. These are calculated steps on ideal slabs, and no forecast of whether or where a film grows, even where the methods agree. A rule that we built on such steps called 22 of 50 published cases of selective deposition rightly (44%), where always saying “no selectivity” gets 25."], "members": [{"member": "amorphous Al₂O₃ with 7.2 OH per nm²", "note": "OH* + HCOOH → O₂CH* + H₂O. In r²SCAN+rVV10 its products lie 1.02 eV above that top, which can matter more to its rate. One of the face's protons moved to, or well towards, another atom under the bound molecule. The binding includes that, and no barrier to it was searched for.", "r²SCAN+rVV10": 0.13, "rev-vdW-DF2": 0.16, "optB88-vdW": 0.15, "HSE06-D3(BJ)": 0.2, "ωB97M-V": 0.07}, {"member": "amorphous SiO₂ with 4.1 OH per nm²", "note": "OH* + HCOOH → O₂CH* + H₂O. A stretch of its way has no located saddle, and a higher one may lie there. Its top has no imaginary vibration among the atoms that were moved, so it's very flat, or needs more of the face to move.", "r²SCAN+rVV10": 0.93, "optB88-vdW": 0.98, "HSE06-D3(BJ)": 0.99, "ωB97M-V": 0.92}, {"member": "amorphous Si₃N₄ with 4.3 NH₂ and 4.3 NH per nm²", "note": "NH₂* + HCOOH → O₂CH* + NH₃. Another reaction is quicker, but mostly turns back (HCOOH → O₂CH* + H*, by O–H scission, opening one of the face's Si–N bonds).", "r²SCAN+rVV10": 0.91, "rev-vdW-DF2": 0.89, "optB88-vdW": 0.86, "HSE06-D3(BJ)": 1.0, "ωB97M-V": 0.86}, {"member": "bare Cu(111)", "note": "HCOOH → O₂CH* + H*, by O–H scission.", "r²SCAN+rVV10": 0.6, "rev-vdW-DF2": 0.63, "optB88-vdW": 0.65}, {"member": "bare Mo(110)", "note": "HCOOH → CHO₂* + H*, by C–H scission.", "r²SCAN+rVV10": 0.4, "rev-vdW-DF2": 0.41, "optB88-vdW": 0.49}, {"member": "bare Ru(0001)", "note": "HCOOH → O₂CH* + H*, by O–H scission.", "r²SCAN+rVV10": 0.33, "rev-vdW-DF2": 0.33, "optB88-vdW": 0.34}, {"member": "bare TiN(100)", "note": "HCOOH → O₂CH* + H*, by O–H scission, with the H going to the face's N.", "r²SCAN+rVV10": 0.0, "rev-vdW-DF2": 0.01, "optB88-vdW": 0.01}, {"member": "bare W(110)", "note": "HCOOH → CHO₂* + H*, by C–H scission.", "r²SCAN+rVV10": 0.47, "rev-vdW-DF2": 0.5, "optB88-vdW": 0.6}, {"member": "methylated amorphous SiO₂ (a model of SiOCH), with 2.8 Si–CH₃ and 1.4 OH per nm²", "note": "OH* + HCOOH → O₂CH* + H₂O. One of its bonds parts where no saddle was located, so its saddle is that of another stage.", "r²SCAN+rVV10": 0.93, "rev-vdW-DF2": 0.97, "optB88-vdW": 1.03, "HSE06-D3(BJ)": 1.03, "ωB97M-V": 1.04}]}, {"quantity": "the fastest reaction's effective free-energy barrier G at 250 °C and 10 Pa, in eV, such that its rate for a site is (kT/h) exp(−G/kT)", "methods_and_checks": ["Plane-wave PAW DFT on slabs in the DFT code. Learned potentials proposed the structures, r²SCAN+rVV10 converged them, and any other method is a single point on those. Energies have no zero-point terms. The fastest of the searched reactions is taken for each member, by transition-state theory at 250 °C and 10 Pa, so its sort can change along the series. No rate can exceed the gas's collisions with a site. A star marks what is bound to the surface, and an amorphous face is one small patch, whose sites may not be typical. A product can fall back until its by-product leaves, or until a further step uses it up, which is assumed to take a second. An H atom that splits off an arriving molecule on a metal is assumed not to return. This method's transition states missed our check against measurements: r²SCAN+rVV10 put 18 of 19, mostly of small molecules on silicon and metals, lower against the gas than experiments do, and was off by 0.38 eV on average (76% of their mean size, or 3.7 decades in a rate at 250 °C), and rev-vdW-DF2 by 0.30 eV (59%). A second check judged r²SCAN+rVV10's mean errors by pass marks that we fixed beforehand. Its measurements are mostly of small molecules, and its desorptions mostly of weakly bound ones, near 200 K. The 55 free-energy barriers to desorption from metals were 22% off, mostly too high, which passes, but is no better than guessing one value for all (rev-vdW-DF2 was 30% off, mostly too low, and misses). Without Au and Ag r²SCAN+rVV10's error is 32%, which would miss. The 31 on bare oxides and graphite were 18% off, which passes (rev-vdW-DF2 was 29% off, and misses). The 20 prefactors of desorption were 1.5 decades off, mostly too high, which only just passes, but is no better than guessing one value for all. The 16 free-energy barriers to a first reaction on metals were 26% off, mostly too low, which misses (rev-vdW-DF2 was 26% off, mostly too low, and misses). The 14 free-energy barriers to a layer's decomposition on metals were 51% off, mostly too high, which misses, and is no better than guessing one value for all (rev-vdW-DF2 was 50% off, and misses). The worst was four times too high, in a perfect layer that left its fragments no free site, and 3 more layers gave no value. The 10 chances that a precursor reacts at a collision were 4.2 decades off, too high in 8, which misses, and is no better than guessing one value for all (rev-vdW-DF2 was 4.0 decades off, too high in 8, and misses). About half of those references are our estimates from the dose that saturates a face, whereas the calculation is for its best site. The 12 chances that H₂ or CH₄ reacts at a collision with a metal were 1.6 decades off, too high in 12, which passes (rev-vdW-DF2 was 1.0 decades off, too high in 10, and passes). The 43 full layers' densities were 27% off, which misses. On metals the outcome was right for 42 of 43 molecules that react on heating, and 18 of 27 that leave whole, which misses. Another 5 of its slowest cases hadn't ended. No rate was checked for a precursor of Mo, Ru or Hf, on a native oxide, or for any precursor on a layer. These are calculated steps on ideal slabs, and no forecast of whether or where a film grows, even where the methods agree. A rule that we built on such steps called 22 of 50 published cases of selective deposition rightly (44%), where always saying “no selectivity” gets 25."], "members": [{"member": "amorphous Al₂O₃ with 7.2 OH per nm²", "note": "OH* + HCOOH → O₂CH* + H₂O. In r²SCAN+rVV10 its products lie 1.02 eV above that top, which can matter more to its rate. In r²SCAN+rVV10 that rate is 10^4.0 s⁻¹. One of the face's protons moved to, or well towards, another atom under the bound molecule. The binding includes that, and no barrier to it was searched for.", "rev-vdW-DF2": 1.06, "optB88-vdW": 1.01, "HSE06-D3(BJ)": 0.97}, {"member": "amorphous HfO₂ with 6.7 OH per nm²", "note": "OH* + HCOOH → O₂CH* + H₂O. A path with no barrier was found. In r²SCAN+rVV10 that rate is 10^4.5 s⁻¹."}, {"member": "amorphous SiO₂ with 4.1 OH per nm²", "note": "OH* + HCOOH → O₂CH* + H₂O. A stretch of its way has no located saddle, and a higher one may lie there. Its top has no imaginary vibration among the atoms that were moved, so it's very flat, or needs more of the face to move. In r²SCAN+rVV10 that rate is 10^-1.7 s⁻¹.", "r²SCAN+rVV10": 1.52, "rev-vdW-DF2": 1.61, "optB88-vdW": 1.54, "HSE06-D3(BJ)": 1.59, "ωB97M-V": 1.57}, {"member": "amorphous Si₃N₄ with 4.3 NH₂ and 4.3 NH per nm²", "note": "NH₂* + HCOOH → O₂CH* + NH₃. Another reaction is quicker, but mostly turns back (HCOOH → O₂CH* + H*, by O–H scission, opening one of the face's Si–N bonds). In r²SCAN+rVV10 that rate is 10^0.5 s⁻¹.", "r²SCAN+rVV10": 1.3, "rev-vdW-DF2": 1.35, "optB88-vdW": 1.25, "HSE06-D3(BJ)": 1.37, "ωB97M-V": 1.36}, {"member": "bare Cu(111)", "note": "HCOOH → O₂CH* + H*, by O–H scission. In r²SCAN+rVV10 that rate is 10^2.4 s⁻¹. By r²SCAN+rVV10 at 250 °C its H could return within a second, so its rate holds only if that H is carried off.", "r²SCAN+rVV10": 1.11, "rev-vdW-DF2": 1.33, "optB88-vdW": 1.31}, {"member": "bare Mo(110)", "note": "HCOOH → CHO₂* + H*, by C–H scission. In r²SCAN+rVV10 that rate is 10^4.5 s⁻¹. Even unreacted, the molecule stays bound for over a second."}, {"member": "bare Ru(0001)", "note": "HCOOH → O₂CH* + H*, by O–H scission. In r²SCAN+rVV10 that rate is 10^4.5 s⁻¹."}, {"member": "bare TiN(100)", "note": "HCOOH → O₂CH* + H*, by O–H scission, with the H going to the face's N. In r²SCAN+rVV10 that rate is 10^4.2 s⁻¹.", "r²SCAN+rVV10": 0.92, "rev-vdW-DF2": 1.19, "optB88-vdW": 1.08}, {"member": "bare W(110)", "note": "HCOOH → CHO₂* + H*, by C–H scission. In r²SCAN+rVV10 that rate is 10^4.5 s⁻¹. Even unreacted, the molecule stays bound for over a second."}, {"member": "methylated amorphous SiO₂ (a model of SiOCH), with 2.8 Si–CH₃ and 1.4 OH per nm²", "note": "OH* + HCOOH → O₂CH* + H₂O. One of its bonds parts where no saddle was located, so its saddle is that of another stage. In r²SCAN+rVV10 that rate is 10^-2.3 s⁻¹.", "r²SCAN+rVV10": 1.59, "rev-vdW-DF2": 1.69, "optB88-vdW": 1.63, "HSE06-D3(BJ)": 1.71, "ωB97M-V": 1.72}]}]}